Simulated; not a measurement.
{"material": "amorphous Al₀.₈Si₀.₂O₀.₃₆N₀.₈₃ on InAlAs₂", "family": "amorphous insulators on silicon, germanium and other cubic channels", "design": {"channel": "InAlAs2", "host": "Al", "guest": "Si", "share": 0.2, "nitrogen": 0.7}, "what": "one cell of amorphous Al₀.₈Si₀.₂O₀.₃₆N₀.₈₃", "formula": "Al48N50O21Si12", "method": "Quenched from the melt with the learned potential PET-MAD, which also gave the vibrations, and relaxed with its cell in r²SCAN (our DFT code). The gap with vibrations is from one snapshot, so its difference from the gap at rest is noisy. A gap is at Γ. It passes over one filled level for every 20 anions, and up to as many empty ones that are spread over fewer than ten atoms. Our DFT code is version 0.2.0, and VASP is version 6.6.1, in our patched build r10. PET-MAD gives forces in two ways, as the gradient of its energy and by a quicker direct prediction, which needn't agree with it. This cell was quenched with the gradient, and the glasses in the method's own check against measurements with the direct forces. The optical permittivity is from r²SCAN in VASP.", "check_against_measurements": {"summary": "This method failed its check, against internal photoemission from one group on 12 channels and photoemission from seven groups on silicon. Between channels, a change in the insulator's conduction edge over the channel's valence edge was 0.68 eV off (root mean square), where 0.5 was allowed and predicting no change gives 0.70. A change of insulator was 0.69 eV off for electrons, against 0.64, and 0.87 for holes, against 0.92. Without silica, both were about twice as far off as predicting no change. Against internal photoemission, the conduction edges of insulators other than silica lay 0.5 eV too low on silicon, on average, and 0.5 eV too high on germanium. Barriers for holes were 0.7 eV too high on average, and Al₂O₃'s and HfO₂'s on silicon 0.9 to 2.3 eV too high. Nine of the alloy channels weren't compared, SiGe among them. The channel's gap, which the barrier for electrons subtracts, is unchecked, as are the density, the permittivity and the bonds.", "properties": {}}, "caveats": ["By our own rule, a cell is partly crystallised if its cations' strongest Bragg peak is over half a perfect crystal's. Glassy ones have 0.15 to 0.4 of it, and some lie between.", "The hybrid's gaps of these glasses can miss those of real films by about 2 eV either way. Silica's is 9.9 eV against a measured 8.9 (Afanas'ev and Stesmans, 2000)."], "quench_ps": 13.8, "partly_crystallised": false, "density_g_cm3": 3.075, "optical_permittivity_zz": 3.897, "gap_ev": {"r2scan": 3.273, "hse06": 4.073, "dielectric_dependent_pbe0": 4.865, "dielectric_dependent_pbe0_with_vibrations": 4.692}, "cations": {"Al": {"anions_around": 4.229, "median_bond_angstrom": 1.882}, "Si": {"anions_around": 4.0, "median_bond_angstrom": 1.731}}, "largest_force_left_ev_angstrom": 0.031, "structure_from_learned_potential": {"lattice_angstrom": [[11.33, 0.0, 0.0], [0.0, 11.33, 0.0], [0.0, 0.0, 11.33]], "sites_fractional": [["Al", 0.7751, 0.6746, 0.0698], ["Al", 0.4449, 0.211, 0.065], ["Al", 0.8753, 0.8564, 0.6771], ["N", 0.0946, 0.857, 0.4813], ["N", 0.4826, 0.3078, 0.7589], ["Al", 0.948, 0.1236, 0.5413], ["Al", 0.5665, 0.4487, 0.6949], ["Al", 0.3293, 0.3192, 0.8504], ["Al", 0.2528, 0.1234, 0.4727], ["O", 0.4582, 0.5525, 0.6345], ["O", 0.9507, 0.451, 0.6183], ["Al", 0.3632, 0.8186, 0.7395], ["N", 0.6116, 0.6862, 0.4714], ["N", 0.6513, 0.7306, 0.949], ["O", 0.7714, 0.3459, 0.038], ["N", 0.6034, 0.9677, 0.5063], ["N", 0.7041, 0.094, 0.1697], ["N", 0.8731, 0.9778, 0.5659], ["Al", 0.6669, 0.833, 0.4182], ["Si", 0.9793, 0.167, 0.9886], ["Al", 0.0086, 0.6442, 0.9552], ["O", 0.3215, 0.0174, 0.9351], ["Al", 0.8274, 0.5298, 0.2542], ["N", 0.8382, 0.6147, 0.9229], ["N", 0.9456, 0.0966, 0.3703], ["Al", 0.45, 0.4274, 0.2266], ["Si", 0.1455, 0.9388, 0.6064], ["N", 0.9484, 0.7181, 0.6313], ["N", 0.5803, 0.9043, 0.2911], ["Si", 0.8899, 0.7923, 0.243], ["N", 0.3213, 0.676, 0.4685], ["Si", 0.4625, 0.8371, 0.2234], ["O", 0.946, 0.4398, 0.2191], ["Al", 0.0302, 0.9244, 0.8816], ["Si", 0.197, 0.3106, 0.3093], ["Si", 0.8558, 0.3299, 0.9236], ["Al", 0.4695, 0.6369, 0.3919], ["Al", 0.6208, 0.2186, 0.2375], ["N", 0.2934, 0.4694, 0.8951], ["O", 0.8499, 0.2551, 0.5333], ["Al", 0.9799, 0.4693, 0.4643], ["Al", 0.8837, 0.3193, 0.6734], ["N", 0.3404, 0.2585, 0.5203], ["N", 0.8516, 0.7987, 0.3948], ["Al", 0.8421, 0.1452, 0.252], ["Al", 0.7115, 0.9901, 0.6183], ["N", 0.9947, 0.8989, 0.2386], ["O", 0.5445, 0.1981, 0.3755], ["N", 0.4604, 0.6905, 0.2391], ["Al", 0.282, 0.8488, 0.4466], ["Al", 0.6602, 0.9338, 0.1441], ["Al", 0.2023, 0.539, 0.7837], ["N", 0.9506, 0.1757, 0.7136], ["Al", 0.1083, 0.1571, 0.7456], ["Si", 0.3257, 0.6068, 0.611], ["Al", 0.4516, 0.322, 0.4236], ["N", 0.5444, 0.3258, 0.1402], ["Al", 0.6557, 0.5297, 0.4587], ["O", 0.4017, 0.6813, 0.0013], ["N", 0.0552, 0.8034, 0.9845], ["Al", 0.4513, 0.9572, 0.5838], ["N", 0.3004, 0.2541, 0.9997], ["N", 0.4694, 0.8679, 0.8577], ["Al", 0.2185, 0.4131, 0.04], ["N", 0.0343, 0.6137, 0.4216], ["N", 0.1953, 0.1559, 0.3245], ["Al", 0.7537, 0.3339, 0.4473], ["N", 0.4982, 0.8875, 0.079], ["Al", 0.7021, 0.1088, 0.0053], ["Al", 0.3802, 0.2155, 0.6661], ["N", 0.0521, 0.5939, 0.8069], ["Al", 0.058, 0.5634, 0.1893], ["Al", 0.0064, 0.3288, 0.1341], ["N", 0.5141, 0.4733, 0.3721], ["N", 0.1242, 0.0867, 0.5826], ["N", 0.2655, 0.6906, 0.7293], ["Si", 0.5084, 0.7776, 0.9701], ["N", 0.0007, 0.3173, 0.9703], ["N", 0.1537, 0.3643, 0.1794], ["N", 0.9664, 0.1654, 0.1421], ["N", 0.0829, 0.0846, 0.9091], ["Al", 0.6477, 0.4301, 0.0632], ["O", 0.0966, 0.541, 0.0386], ["N", 0.1954, 0.6372, 0.2363], ["O", 0.3436, 0.3423, 0.3046], ["N", 0.8368, 0.165, 0.9255], ["N", 0.5394, 0.1193, 0.9505], ["O", 0.7071, 0.549, 0.1526], ["Al", 0.3313, 0.6442, 0.1564], ["Al", 0.5636, 0.161, 0.7858], ["N", 0.9144, 0.6569, 0.1821], ["N", 0.1793, 0.017, 0.1374], ["Al", 0.1015, 0.8745, 0.1205], ["Al", 0.5243, 0.0364, 0.3819], ["Al", 0.2202, 0.1052, 0.0049], ["O", 0.3664, 0.4935, 0.1101], ["N", 0.8793, 0.9441, 0.8223], ["O", 0.7654, 0.8136, 0.1623], ["Al", 0.6141, 0.7186, 0.6409], ["Al", 0.3009, 0.0436, 0.2473], ["O", 0.639, 0.3939, 0.5529], ["O", 0.7546, 0.2675, 0.3067], ["N", 0.1262, 0.3788, 0.4297], ["O", 0.4799, 0.8029, 0.6363], ["N", 0.2247, 0.4999, 0.626], ["Si", 0.6882, 0.598, 0.8718], ["N", 0.8058, 0.4852, 0.4088], ["Si", 0.4562, 0.9845, 0.9546], ["Si", 0.9782, 0.7338, 0.4847], ["N", 0.3675, 0.0083, 0.4335], ["Al", 0.9457, 0.9402, 0.4117], ["Al", 0.1904, 0.6013, 0.3918], ["O", 0.7062, 0.9548, 0.987], ["N", 0.7133, 0.8378, 0.6988], ["Al", 0.7274, 0.8651, 0.8612], ["N", 0.706, 0.1063, 0.7332], ["N", 0.8252, 0.3979, 0.798], ["Al", 0.9029, 0.544, 0.7503], ["O", 0.4285, 0.1077, 0.1838], ["Al", 0.063, 0.0773, 0.2475], ["Al", 0.2137, 0.3547, 0.5729], ["Al", 0.0944, 0.7187, 0.7141], ["N", 0.6705, 0.5841, 0.7229], ["N", 0.583, 0.5013, 0.934], ["Al", 0.4274, 0.5303, 0.9598], ["N", 0.2902, 0.9065, 0.6184], ["N", 0.2311, 0.2595, 0.7314], ["O", 0.3265, 0.8775, 0.2661], ["O", 0.0903, 0.8827, 0.7345], ["O", 0.4594, 0.0819, 0.6879], ["Si", 0.8445, 0.0932, 0.7888]]}, "structure_after_r2scan": {"lattice_angstrom": [[10.938, -0.21, -0.042], [-0.21, 11.412, 0.104], [-0.042, 0.104, 11.55]], "sites_fractional": [["Al", 0.7736, 0.6769, 0.0771], ["Al", 0.4462, 0.2139, 0.061], ["Al", 0.8764, 0.8557, 0.6822], ["N", 0.0924, 0.8598, 0.4837], ["N", 0.4885, 0.3089, 0.7602], ["Al", 0.9427, 0.1223, 0.541], ["Al", 0.5792, 0.4495, 0.704], ["Al", 0.332, 0.3214, 0.8472], ["Al", 0.2525, 0.1258, 0.4709], ["O", 0.4755, 0.5734, 0.6534], ["O", 0.9457, 0.4491, 0.6099], ["Al", 0.3636, 0.8218, 0.7419], ["N", 0.6143, 0.6844, 0.4758], ["N", 0.649, 0.7314, 0.9509], ["O", 0.7869, 0.3551, 0.0335], ["N", 0.6039, 0.9659, 0.5086], ["N", 0.7012, 0.0932, 0.1667], ["N", 0.8733, 0.9734, 0.5681], ["Al", 0.6677, 0.8338, 0.4225], ["Si", 0.9838, 0.1667, 0.9896], ["Al", 0.0064, 0.6432, 0.948], ["O", 0.3153, 0.0083, 0.933], ["Al", 0.8235, 0.5272, 0.2536], ["N", 0.837, 0.6143, 0.9427], ["N", 0.9406, 0.0934, 0.3694], ["Al", 0.4603, 0.426, 0.2239], ["Si", 0.1429, 0.941, 0.6063], ["N", 0.9411, 0.7163, 0.6312], ["N", 0.5807, 0.909, 0.2951], ["Si", 0.8905, 0.7918, 0.2485], ["N", 0.3234, 0.676, 0.471], ["Si", 0.4577, 0.8406, 0.2268], ["O", 0.9439, 0.4411, 0.2161], ["Al", 0.0314, 0.9242, 0.8827], ["Si", 0.1979, 0.3122, 0.3028], ["Si", 0.8656, 0.3333, 0.918], ["Al", 0.4707, 0.6385, 0.3891], ["Al", 0.6119, 0.211, 0.233], ["N", 0.2855, 0.4656, 0.8956], ["O", 0.8419, 0.2501, 0.5308], ["Al", 0.9758, 0.4719, 0.4605], ["Al", 0.8797, 0.3161, 0.6684], ["N", 0.3419, 0.2612, 0.5194], ["N", 0.8499, 0.7989, 0.3964], ["Al", 0.8386, 0.1434, 0.2521], ["Al", 0.71, 0.9832, 0.6245], ["N", 0.9991, 0.9006, 0.239], ["O", 0.5511, 0.2005, 0.3806], ["N", 0.4621, 0.696, 0.2404], ["Al", 0.2774, 0.8475, 0.4472], ["Al", 0.6611, 0.9329, 0.1458], ["Al", 0.1989, 0.5368, 0.7803], ["N", 0.9493, 0.1762, 0.7093], ["Al", 0.1097, 0.1567, 0.742], ["Si", 0.3333, 0.6147, 0.6153], ["Al", 0.4564, 0.3248, 0.4232], ["N", 0.5503, 0.325, 0.1362], ["Al", 0.6573, 0.5294, 0.4599], ["O", 0.3947, 0.6801, 0.0018], ["N", 0.0596, 0.8042, 0.9844], ["Al", 0.4495, 0.9597, 0.5847], ["N", 0.3007, 0.2502, 0.9916], ["N", 0.4726, 0.8704, 0.8611], ["Al", 0.186, 0.3972, 0.0199], ["N", 0.0353, 0.6184, 0.4314], ["N", 0.1931, 0.1576, 0.3246], ["Al", 0.7455, 0.327, 0.4404], ["N", 0.4936, 0.8875, 0.0809], ["Al", 0.7028, 0.1071, 0.0061], ["Al", 0.3816, 0.2206, 0.6644], ["N", 0.0428, 0.5909, 0.8012], ["Al", 0.0569, 0.5646, 0.1815], ["Al", 0.9953, 0.3264, 0.1372], ["N", 0.5172, 0.4767, 0.3703], ["N", 0.1242, 0.0875, 0.5829], ["N", 0.2636, 0.6906, 0.7291], ["Si", 0.5049, 0.7787, 0.9743], ["N", 0.0169, 0.318, 0.9717], ["N", 0.153, 0.3574, 0.1725], ["N", 0.9631, 0.1623, 0.1394], ["N", 0.0818, 0.0858, 0.9074], ["Al", 0.6544, 0.43, 0.0562], ["O", 0.0917, 0.5431, 0.0349], ["N", 0.1981, 0.6255, 0.2411], ["O", 0.35, 0.3383, 0.3015], ["N", 0.8389, 0.1697, 0.9234], ["N", 0.5385, 0.1204, 0.9496], ["O", 0.6997, 0.5458, 0.1538], ["Al", 0.334, 0.6354, 0.1573], ["Al", 0.5634, 0.1604, 0.7859], ["N", 0.9133, 0.6586, 0.1912], ["N", 0.1825, 0.0227, 0.1364], ["Al", 0.1036, 0.8778, 0.1187], ["Al", 0.5277, 0.0362, 0.3871], ["Al", 0.2228, 0.1025, 0.0013], ["O", 0.3818, 0.4956, 0.1129], ["N", 0.8779, 0.9469, 0.8237], ["O", 0.763, 0.8127, 0.1661], ["Al", 0.6088, 0.709, 0.6441], ["Al", 0.3031, 0.0487, 0.251], ["O", 0.6361, 0.3961, 0.5552], ["O", 0.756, 0.2659, 0.3004], ["N", 0.1343, 0.3927, 0.4219], ["O", 0.479, 0.8042, 0.639], ["N", 0.2386, 0.4968, 0.6302], ["Si", 0.694, 0.6016, 0.878], ["N", 0.8046, 0.4798, 0.4051], ["Si", 0.4551, 0.9835, 0.9551], ["Si", 0.9762, 0.7346, 0.488], ["N", 0.3644, 0.0108, 0.433], ["Al", 0.9438, 0.9408, 0.417], ["Al", 0.1903, 0.5885, 0.3939], ["O", 0.7082, 0.9552, 0.9898], ["N", 0.7095, 0.8333, 0.7048], ["Al", 0.7192, 0.8688, 0.8623], ["N", 0.7029, 0.0988, 0.7352], ["N", 0.8284, 0.3928, 0.7929], ["Al", 0.8878, 0.5468, 0.7272], ["O", 0.4374, 0.1164, 0.187], ["Al", 0.0607, 0.0729, 0.2447], ["Al", 0.2174, 0.3587, 0.5679], ["Al", 0.0918, 0.7181, 0.7136], ["N", 0.6987, 0.5825, 0.7279], ["N", 0.5818, 0.5001, 0.9294], ["Al", 0.4228, 0.5292, 0.9649], ["N", 0.2891, 0.9066, 0.6204], ["N", 0.2328, 0.2637, 0.7276], ["O", 0.3207, 0.881, 0.2696], ["O", 0.0839, 0.8814, 0.7326], ["O", 0.4561, 0.0861, 0.6845], ["Si", 0.845, 0.0934, 0.7914]]}, "run_times": ["r²SCAN and HSE06 on the channel's crystal in our DFT code (8 atoms): 322 s on 16 vCPUs (Intel Xeon).", "melt and quench of the insulator on the channel with PET-MAD, 10 runs (285 atoms): 717 to 1,866 s each on 16 vCPUs (AMD EPYC, Intel Xeon).", "r²SCAN relaxation of the stack in our DFT code, 10 runs (285 atoms): 189 to 485 s each on 16 vCPUs (AMD EPYC, Intel Xeon).", "melt, quench and vibrations of the glass with PET-MAD, on its energy's gradient, 6 runs (131 atoms): 5,900 to 5,985 s each on 4 vCPUs (AMD EPYC).", "r²SCAN relaxation of the glass in our DFT code, 6 runs (131 atoms): 82 to 400 s each on 16 vCPUs (AMD EPYC, Intel Xeon).", "levels of the glass in our DFT code, once with HSE06 and twice with dielectric-dependent PBE0, 6 runs (131 atoms): 157 to 368 s each on 16 vCPUs (AMD EPYC, Intel Xeon)."]}